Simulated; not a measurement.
{"formula": "Fe5O7F3", "space_group": "Pmn2_1", "property": "electric field gradients and quadrupole couplings", "method": {"name": "r²SCAN+U (U = 2.5 eV on Fe)", "program": "dft", "known_error": "In our tests on 74 crystals, none a known magnet or with a U, 83 quadrupole couplings lay typically 10% from the measured ones, but small ones can be far off, and in four salts with nearly degenerate d orbitals Fe's Mössbauer splittings were mostly 1.6 to 3 times too large."}, "notes": ["The gradients are for atoms at rest. Vzz is the tensor's principal value of largest size. A coupling is the size of eQVzz/h, for the isotope's tabulated quadrupole moment Q (Stone, IAEA, INDC(NDS)-0833, 2021). A site's number counts its element's sites in the structure's order.", "The remaining notes are on the crystal's structure and ground state.", "In our tests on oxides, the gap in r²SCAN with a U missed measured ones by 0.5 eV on average, and was about as often too wide as too narrow.", "r²SCAN+U can choose the wrong magnetic order, or give one to a crystal that really has none."], "caution": "The crystal's structure or ground state is in some doubt; see the notes after the results.", "structure": {"cell": {"a": 14.863, "b": 4.623, "c": 4.625}, "sites": [["Fe", "2a", 0, 0.2195, 0], ["Fe", "4b", 0.1007, 0.7525, 0.4654], ["Fe", "4b", 0.1933, 0.2119, 0.9978], ["O", "2a", 0, 0.9212, 0.2936], ["O", "4b", 0.0954, 0.0429, 0.7945], ["O", "4b", 0.0977, 0.4225, 0.1805], ["O", "4b", 0.204, 0.9337, 0.3042], ["F", "2a", 0, 0.539, 0.6844], ["F", "4b", 0.2012, 0.5483, 0.6946]], "relaxed_in": "r²SCAN+U (U = 2.5 eV on Fe)", "starting_structure": "a calculated one from the Materials Project"}, "values": {"sites": {"Fe1": {"Vzz_1e21_V_per_m2": 2.26, "asymmetry": 0.09}, "Fe2": {"Vzz_1e21_V_per_m2": -6.13, "asymmetry": 0.26}, "Fe3": {"Vzz_1e21_V_per_m2": -6.56, "asymmetry": 0.46}, "O1": {"Vzz_1e21_V_per_m2": -6.25, "asymmetry": 0.25, "Vzz_axis": "at 88° to its shortest bond (to Fe)", "isotope": "17O", "quadrupole_coupling_size_MHz": 3.87, "highest_NQR_line_MHz": 1.15}, "O2": {"Vzz_1e21_V_per_m2": -9.99, "asymmetry": 0.35, "isotope": "17O", "quadrupole_coupling_size_MHz": 6.18, "highest_NQR_line_MHz": 1.81}, "O3": {"Vzz_1e21_V_per_m2": -11.5, "asymmetry": 0.7, "isotope": "17O", "quadrupole_coupling_size_MHz": 7.09, "highest_NQR_line_MHz": 1.97}, "O4": {"Vzz_1e21_V_per_m2": -8.15, "asymmetry": 0.64, "isotope": "17O", "quadrupole_coupling_size_MHz": 5.05, "highest_NQR_line_MHz": 1.42}, "F1": {"Vzz_1e21_V_per_m2": -8.59, "asymmetry": 0.36}, "F2": {"Vzz_1e21_V_per_m2": -8.38, "asymmetry": 0.29}}}, "ground_state": {"method": "r²SCAN+U", "program": "dft", "energy_above_hull_meV_per_atom": 101, "magnetic_order": "antiferromagnetic"}, "notes_on_the_results": {"notes": ["By Löwdin's projections, O2's p orbital along the axis of Vzz holds 1.83 electrons, and the two across it 1.60 each on average; O3's p orbital along the axis of Vzz holds 1.84 electrons, and the two across it 1.58 each on average; O4's p orbital along the axis of Vzz holds 1.82 electrons, and the two across it 1.64 each on average. These counts move charge from anions to cations, so they compare only between sites with like neighbours, and to about 0.03 electron. In our tests such counts followed large changes of a gradient, but not always those of about 10%.", "The gradients are those of the magnetic state, whose order, uneven filling of the orbitals or slight distortion can give a site a gradient or an asymmetry that the structure's symmetry forbids. Where it makes a site's atoms differ, the largest is given. Vzz runs from −9.99 to +9.82 at O2, from −11.5 to +10.7 at O3, from −8.15 to −5.96 at O4, from −6.13 to +4.21 at Fe2, from −6.56 to +5.18 at Fe3 and from −8.38 to −8.08 at F2. An NQR line leaves out the hyperfine field of that order, which would split it.", "The remaining notes are on the crystal's structure and ground state.", "In its magnetic order, a distortion strains the crystal by up to 0.6% and shifts atoms by up to 0.05 Å, which is averaged out in the structure that is given.", "The electrons with a U may settle in several states, and this is the lowest that a search found in this cell."]}, "run_times": {"this_property": ["r²SCAN+U single point with electric field gradients (30 atoms, 112 k-points, spin-polarised): 1.9 min on 16 vCPUs (AMD EPYC).", "r²SCAN+U single point (30 atoms, 112 k-points, spin-polarised): 2.9 min on 16 vCPUs (AMD EPYC).", "Together these used 77 vCPU-minutes."]}}